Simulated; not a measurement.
{"formula": "Li3AlH6", "space_group": "R-3", "property": "lattice thermal conductivity", "of": {"temperature_K": 600}, "method": {"name": "the phonons' Boltzmann equation with three-phonon, four-phonon and isotope scattering, and wave-like tunnelling between branches, on forces from r²SCAN", "program": "The DFT code, phono3py 4.13 and FourPhonon 1.3, with our own scripts for the force constants", "known_error": "In our tests near 300 K, some in PBEsol, crystals that were too anharmonic for this method or had imaginary modes came out at 0.3 to 4 times the measured value."}, "notes": ["An element's sites are numbered in the order in which the structure lists them.", "Wavevectors q are in the reciprocal axes of the conventional cell.", "The remaining notes are on the crystal's structure and ground state.", "The gap in r²SCAN is typically 20 to 30% too narrow, by our tests."], "caution": "Some of these results are doubtful; see the notes after them.", "values": {"conductivity_W_per_m_K": null}, "structure": {"cell": {"a": 7.984, "c": 9.411}, "sites": [["Li", "18f", 0.0431, 0.2685, 0.2078], ["Al", "3a", 0, 0, 0], ["Al", "3b", 0, 0, 0.5], ["H", "18f", 0.0227, 0.1828, 0.8883], ["H", "18f", 0.027, 0.195, 0.4003]], "relaxed_in": "r²SCAN", "starting_structure": "a measured one, of the deuterated compound, from the Crystallography Open Database"}, "ground_state": {"method": "r²SCAN", "program": "dft", "energy_above_hull_meV_per_atom": 0, "magnetic_order": "none"}, "notes_on_the_results": {"notes": ["The conductivity isn't settled, since at 600 K the calculated widths of its phonons are on average 14.6% of their frequencies, and we trust this perturbation theory only up to 8%. The fitted force constants give no imaginary phonon.", "The solution itself came to 3.56 W/(m K), as a mean over directions. That and the figures below may be far off, and count as no values. In our tests, crystals that were too anharmonic mostly came out at 0.4 to 0.9 times their measured conductivities, but CuI at 4 times. The force constants were fitted to the forces in 70 randomly displaced supercells, with Born charges found by perturbation theory with r²SCAN.", "By direction, the solution came to 3.62 W/(m K) in the plane of a and b, and 3.46 along c.", "The heat capacity is 3.58 MJ/(m³ K). In displacements as large as classical thermal motion's, the cubic forces are 29% of the harmonic ones. The strongest bonds set that figure, which says little of a loosely held atom. Over all the modes, most of which carry little heat, the phonons' widths are on average 14.6% of their frequencies. Four-phonon collisions make 16% of the scattering of those that carry the heat.", "Half of the heat is carried by phonons below 104 cm⁻¹, and nine tenths below 188, in a spectrum that reaches 1664 and whose widest gap runs from 1084 to 1302. Half is carried by free paths of over 11 nm, in modes that hold 0.62% of the heat capacity. Half is carried by phonons that are faster than 5.1 km/s, and half by those that live longer than 1.7 ps. These medians follow whichever modes still carry the heat, so more scattering can raise them.", "By frequency, 7% of the heat is carried below 50 cm⁻¹, and from there, in steps of 25 cm⁻¹, the shares are 18, 18, 17, 16, 11, 4, 2 and 1%, with 5% above 250. By branch, counted from the lowest at each wavevector, the first 6 carry 23, 30, 32, 3, 4 and 1%, and the other 54 together 5%.", "These are the 8 modes with the largest shares of the heat on this mesh of 375 wavevectors, each with its number of equivalent wavevectors, its frequency, speed and lifetime, and their joint share: branch 2 at q = (1/5, 0, 0), ×6, 58 cm⁻¹, 6.0 km/s, 5.2 ps, 5.8%; branch 3 at q = (0, 1/5, 1/5), ×6, 104 cm⁻¹, 8.5 km/s, 2.9 ps, 5.2%; branch 3 at q = (1/5, 0, 0), ×6, 82 cm⁻¹, 8.3 km/s, 2.4 ps, 5.2%; branch 3 at q = (1/5, 0, 1/5), ×6, 99 cm⁻¹, 8.3 km/s, 2.4 ps, 4.0%; branch 1 at q = (0, 0, 1/5), ×2, 37 cm⁻¹, 5.1 km/s, 14 ps, 2.8%; branch 2 at q = (0, 0, 1/5), ×2, 37 cm⁻¹, 5.1 km/s, 14 ps, 2.8%; branch 3 at q = (0, 0, 1/5), ×2, 57 cm⁻¹, 7.9 km/s, 5.4 ps, 2.5%; branch 3 at q = (0, 1/5, 2/5), ×6, 140 cm⁻¹, 7.5 km/s, 2.2 ps, 2.3%. The modes nearest Γ also stand for the longer waves that the mesh misses, so their shares, and those of the lowest frequencies, depend on the mesh. The four-phonon rates are sampled at random, so the lifetime and share of a mode that is scattered mostly that way can be far off.", "It would be 14% higher without four-phonon scattering, the same with one isotope of each element, and the same by relaxation times. Tunnelling between modes gives 32% of it, or 1.1 W/(m K), which is left out of the shares of the heat above. Our own correction for the longest sound waves, which phono3py's mesh samples poorly, gives 11% of the conductivity. In grains of 100 nm, whose walls scatter every phonon, it is 3.21 W/(m K), or 90% as much. That includes 1.1 W/(m K) of tunnelling, which was calculated again with the walls' scattering added to the modes' widths. Of the heat in those grains, tunnelling aside, half is carried below 112 cm⁻¹ and nine tenths below 192, and the lowest three branches carry 84%. With tunnelling, the conductivity within such a grain is 3.31 W/(m K) along a, 3.31 along b and 3.01 along c. Tunnelling isn't calculated again for the mean values without four-phonon scattering and with one isotope of each element, but is held at 1.1 W/(m K).", "By the fitted force constants, the lowest optical mode at Γ is 198 cm⁻¹, with 65% of its kinetic energy on Al (42% on Al1 and 23% on Al2) and 30% on Li; and the lowest mode of the waves that double the cell, at q = (1/2, 0, 1/2), is 137 cm⁻¹, with 52% of its kinetic energy on Al (52% on Al2) and 39% on Li. A mode can be low because its atoms are heavy, so these shares needn't show which atom is held most loosely.", "At 600 K its phonons are strongly damped. Heat then also shifts their frequencies, which is left out, and can change the value by a third or more. Hydrogen's zero-point motion is large, and its effect on the force constants is left out. In our test, r²SCAN gave LiH 1.5 times its measured conductivity, and NaH 3 times a pressed pellet's.", "A separate calculation of its harmonic spectrum, by frozen waves, found no imaginary mode at its own wavevectors."]}, "run_times": {"this_property": ["Drawing of randomly displaced supercells: 2 s on 4 vCPUs (Intel Xeon).", "r²SCAN single point, 72 runs: from 3 s (60 atoms, 9 k-points) to 13 s (100 atoms, 18 k-points) on 16 vCPUs, summing to 9.8 min.", "r²SCAN single point, 2 runs (60 atoms, 2×2×2 k-mesh): 10 to 15 s each on 4 vCPUs (AMD EPYC).", "r²SCAN DFPT permittivity and Born charges with their ground state (20 atoms, 54 k-points, further k-points of its own for the field's response): 6 s on 16 vCPUs (AMD EPYC).", "phono3py and FourPhonon, phonon Boltzmann transport with three-phonon scattering and randomly sampled four-phonon processes, after a fit of force constants to given forces (20 atoms, 375 three-phonon q-points): 4.8 min on 16 vCPUs (Intel Xeon).", "Together these used 3.9 vCPU-hours."]}}